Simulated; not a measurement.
{"formula": "Mn2TaS6", "space_group": "C2/m", "property": "one free layer's structure and bands, and the energy to peel it off the crystal", "method": {"name": "r²SCAN+rVV10", "program": "dft", "known_error": "Layers with moments or a Hubbard U are all but untested against measurement, and in our tests of r²SCAN+rVV10 on others its exfoliation energies lay within the wide scatter of measurements for three crystals and 35% under the one measurement for a fourth, and of gapless layers only graphene has been compared, whose work function it put 0.3 eV too low."}, "notes": ["The layer's values leave out spin–orbit coupling.", "The free layer keeps the order of spins that it has within the crystal, and no other was tried.", "r²SCAN can give a metal moments that the real one lacks, so the layer's may be false, and so may the bands that it has with them.", "The shortest contact between the crystal's layers is S–S.", "The layer was relaxed with about 14 Å of vacuum between its images, keeping its symmetry, and wasn't tested for distortions or unstable vibrations. Its cell is converged to about 0.3% by its stress, with any steps made between relaxations in fixed cells.", "The space group and the ground state are the bulk crystal's, as are the sizes of the errors in the later notes, though their warnings about the method hold for the layer too.", "The remaining notes are on the crystal's structure and ground state.", "Without a U, r²SCAN+rVV10 can turn an insulating sulfide or selenide with moments into a metal, as r²SCAN did GaV₄S₈ in our tests, though most such metals had no gap in HSE06 either.", "r²SCAN+rVV10 can give a metal moments that are too large, or that the real one lacks, and can choose the wrong order."], "caution": "Some of these results are doubtful; see the notes after them.", "structure": {"free_layer": {"layer_group_in_its_standard_setting": "p2_1/m11", "cell": {"a": 3.407, "b": 35.042, "gamma": 90.0}, "columns": ["element", "x", "y", "height_Å", "moment_within_its_sphere_μB"], "atoms": [["Mn", 0.25, 0.2899, -0.092, 3.25], ["Mn", 0.25, 0.7899, -0.092, -3.25], ["Mn", 0.25, 0.4585, -0.053, -2.95], ["Mn", 0.25, 0.9585, -0.053, 2.95], ["Mn", 0.75, 0.0415, 0.053, 2.95], ["Mn", 0.75, 0.5415, 0.053, -2.95], ["Mn", 0.75, 0.2101, 0.092, -3.25], ["Mn", 0.75, 0.7101, 0.092, 3.25], ["Ta", 0.75, 0.3721, -0.282, 0.1], ["Ta", 0.75, 0.8721, -0.282, -0.1], ["Ta", 0.25, 0.1279, 0.282, -0.1], ["Ta", 0.25, 0.6279, 0.282, 0.1], ["S", 0.75, 0.3178, -1.604, -0.03], ["S", 0.75, 0.8178, -1.604, 0.03], ["S", 0.25, 0.4067, -1.588, 0.02], ["S", 0.25, 0.9067, -1.588, -0.02], ["S", 0.25, 0.2353, -1.304, 0.0], ["S", 0.25, 0.7353, -1.304, 0.0], ["S", 0.75, 0.4878, -1.298, 0.13], ["S", 0.75, 0.9878, -1.298, -0.13], ["S", 0.75, 0.1534, -1.25, 0.03], ["S", 0.75, 0.6534, -1.25, -0.03], ["S", 0.25, 0.069, -1.239, -0.04], ["S", 0.25, 0.569, -1.239, 0.04], ["S", 0.75, 0.431, 1.239, 0.04], ["S", 0.75, 0.931, 1.239, -0.04], ["S", 0.25, 0.3466, 1.25, -0.03], ["S", 0.25, 0.8466, 1.25, 0.03], ["S", 0.25, 0.0122, 1.298, -0.13], ["S", 0.25, 0.5122, 1.298, 0.13], ["S", 0.75, 0.2647, 1.304, 0.0], ["S", 0.75, 0.7647, 1.304, 0.0], ["S", 0.75, 0.0933, 1.588, -0.02], ["S", 0.75, 0.5933, 1.588, 0.02], ["S", 0.25, 0.1822, 1.604, 0.03], ["S", 0.25, 0.6822, 1.604, -0.03]], "relaxed_in": "r²SCAN+rVV10"}, "bulk_crystal": {"cell": {"a": 15.067, "b": 3.407, "c": 14.246, "beta": 106.65}, "sites": [["Mn", "4i", 0.3282, 0, 0.0813], ["Mn", "4i", 0.3337, 0, 0.5829], ["Ta", "4i", 0.0128, 0, 0.75], ["S", "4i", 0.1644, 0, 0.3032], ["S", "4i", 0.1713, 0, 0.0346], ["S", "4i", 0.173, 0, 0.5325], ["S", "4i", 0.1731, 0, 0.7935], ["S", "4i", 0.4951, 0, 0.1283], ["S", "4i", 0.4971, 0, 0.6212]], "relaxed_in": "r²SCAN+rVV10", "starting_structure": "a calculated one from the Alexandria database"}}, "values": {"exfoliation_energy_meV_per_Å2": 19.1, "exfoliation_energy_meV_per_atom": 63, "exfoliation_energy_from_a_better_stacking_meV_per_Å2": 20.5, "layer_band_gap_eV": 0.0, "layer_states_at_fermi_level_per_eV_per_atom": 0.18, "layer_work_function_eV": 5.56, "layer_magnetic_order": "antiferromagnetic", "layer_thickness_between_outermost_nuclei_Å": 3.21, "layer_strain_when_freed_percent": 0.0, "layer_spacing_in_the_crystal_Å": 5.87, "shortest_contact_between_layers_Å": 3.48}, "ground_state": {"method": "r²SCAN+rVV10", "program": "dft", "energy_above_hull_meV_per_atom": 30, "magnetic_order": "antiferromagnetic"}, "notes_on_the_results": {"notes": ["By an estimate from runs of rigid layers, the crystal would gain 1.4 meV/Å² by sliding its layers to another stacking.", "The cell given is the layer's magnetic one, with 2 times the area of its chemical cell.", "The remaining notes are on the crystal's structure and ground state.", "The crystal's relaxation began in space group C2/m with 9 atoms in the primitive cell, and didn't keep that symmetry.", "Against the structure on which the magnetic orders were first compared, the lowest one's relaxation strains the crystal by up to 1.8% and shifts atoms by up to 0.19 Å."]}, "run_times": {"this_property": ["r²SCAN+rVV10 single point, 11 runs (36 atoms, spin-polarised): from 55 s (32 k-points, cell with vacuum) to 3.5 min (384 k-points) on 16 vCPUs (AMD EPYC), summing to 30 min.", "r²SCAN+rVV10 relaxation in a fixed cell, 3 runs (36 atoms, 32 k-points, spin-polarised, cell with vacuum): from 1.9 min (6 steps) to 2.2 min (8 steps) on 16 vCPUs (AMD EPYC), summing to 6.1 min.", "r²SCAN+rVV10 single point with band energies (36 atoms, 32 k-points, bands at 58 k-points, spin-polarised, cell with vacuum): 3.0 min on 16 vCPUs (AMD EPYC).", "Together these used 10 vCPU-hours."]}}